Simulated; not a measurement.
{"formula": "Rb3Tl2Br5", "space_group": "C2/m", "property": "orbital make-up of the electronic states", "method": {"name": "r²SCAN+rVV10, with Löwdin's projections of the states", "program": "our DFT code", "known_error": "In our tests on 61 crystals, our DFT code and VASP agreed within 0.05 eV on a centre and 1 point on a share nine times in ten, but another choice of orbitals often changes a share by 10 to 60% of itself, and typically moves a centre by 0.1 eV, or by 0.3 for an early metal's d and 0.7 for a metal's p."}, "notes": ["Our DFT code projects the states on free atoms' orbitals, made orthogonal by Löwdin's method, and our own script averages over energy, so counts and shares are approximate.", "A shell's centre is the mean energy of the middle 80% of its filled states, over all its element's atoms, and its marks are the means around their 10% and 90% points. Its count includes its share of the bonds, so a formally empty shell has one too.", "Energies are from the valence-band top, and states are counted down to −17 eV. A shell may have gaps between its marks, so its centre is a mean and needn't be a level. Weight in a distant band can pull a mark far out, and the centre too.", "The shares of the highest filled and the lowest empty state are means over any states that are degenerate with them. Those within 0.3 eV can differ, since a flatter band nearby can outweigh that state.", "The rest of the states lies in shells that aren't named, such as most elements' outer s, or in no orbital, as between the atoms. Most metals' empty p shells aren't projected on, so their neighbours' counts and shares take in part of that weight.", "These states are calculated without spin–orbit coupling, which would split Br 4p, Rb 4p and Tl 6p.", "The remaining notes are on the crystal's structure and ground state.", "Without spin–orbit coupling, the gap in r²SCAN+rVV10 of a halide of Tl or Pb is typically about 10% too narrow.", "With spin–orbit coupling a gap in r²SCAN+rVV10 is usually too narrow, so it needn't be nearer the real one than the gap without."], "values": {"filled_shells": {"Rb 4p": {"electrons_per_atom": 6.0, "centre_eV": -9.56, "lower_mark_eV": -9.6, "upper_mark_eV": -9.5}, "Tl 6s": {"electrons_per_atom": 2.0, "centre_eV": -3.4, "lower_mark_eV": -4.4, "upper_mark_eV": -0.2}, "Tl 6p": {"electrons_per_atom": 0.8, "centre_eV": null, "lower_mark_eV": null, "upper_mark_eV": -1.3}, "Br 4p": {"electrons_per_atom": 5.6, "centre_eV": -1.35, "lower_mark_eV": -2.2, "upper_mark_eV": -0.7}}, "shares_within_0.3_eV_of_the_valence_band_top_percent": {"Br 4p": 69, "Tl 6s": 28, "Tl 6p": 1, "the rest": 2}, "shares_within_0.3_eV_of_the_conduction_band_bottom_percent": {"Tl 6p": 76, "Br 4p": 5, "Tl 6s": 1, "the rest": 19}, "shares_of_the_highest_filled_state_percent": {"Br 4p": 68, "Tl 6s": 30, "Tl 6p": 1, "the rest": 1}, "shares_of_the_lowest_empty_state_percent": {"Tl 6p": 76, "Br 4p": 3, "Tl 6s": 1, "the rest": 20}}, "structure": {"cell": {"a": 15.809, "b": 4.779, "c": 11.651, "beta": 119.36}, "sites": [["Rb", "2a", 0, 0, 0], ["Rb", "4i", 0.2015, 0, 0.7955], ["Tl", "4i", 0.4014, 0, 0.5978], ["Br", "2c", 0, 0, 0.5], ["Br", "4i", 0.1973, 0, 0.3074], ["Br", "4i", 0.4009, 0, 0.1044]], "relaxed_in": "r²SCAN+rVV10", "starting_structure": "a calculated one from the Alexandria database"}, "ground_state": {"method": "r²SCAN+rVV10", "program": "our DFT code", "energy_above_hull_meV_per_atom": 18, "magnetic_order": "none"}, "notes_on_the_results": {"notes": ["Part of Tl 6p lies far down, among the s bands, which pull its lower mark down to −13.6 eV, and can pull its centre too, which comes out at −3.43 eV, so neither is given as a value.", "The highest energy at which Rb 4p holds most of the states is −9.44 eV, and the next band begins 5.00 eV above that."]}, "run_times": {"this_property": ["Our DFT code, r²SCAN+rVV10 single point with density of states (10 atoms, 6×6×6 k-mesh, 13×13×13 k-mesh for the density of states): 2.4 min on 16 vCPUs (Intel Xeon)."]}}